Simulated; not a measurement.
{"formula": "Sc3Mg3PdPt2", "space_group": "P-62m", "property": "relaxed structure and formation energy", "method": {"name": "r²SCAN", "program": "dft", "known_error": "On alloys and other crystals with few anions or none in our tests, it missed measured formation enthalpies by 0.05 eV per atom and volumes by 1.5% on average. Its competing phases and elements may have used any of our builds. Put on one zero, their energies agreed within 0.13 meV per atom in nine of ten, but about one magnetic run in fifty ended in another state."}, "notes": ["A learned potential took the relaxation's first steps, and DFT finished it. No distortion of lower symmetry was looked for, except any that an order of spins or orbitals brings, so the crystal may be unstable against one.", "The values with spin–orbit coupling rest on a further run, with no atom moved. All the others leave it out.", "The hull is built from a list of measured and predicted phases of these elements, in the same method. Most of those were relaxed by a learned potential and then loosely by DFT, which in a few left the potential's cell as it was.", "In our tests the cohesive energies of 22 transition metals missed by 0.4 eV per atom on average, and a compound carries its elements' errors in proportion.", "The states at the Fermi level are averaged over about 0.1 eV.", "The formation energy is relative to hcp Sc (ferromagnetic in r²SCAN, unlike the real metal; the moments lower that metal by about 40 meV per Sc atom), hcp Mg, fcc Pd (ferromagnetic in r²SCAN, unlike the real metal; the moments lower that metal by about 10 meV per Pd atom) and fcc Pt.", "Our list of phases has no other structure of this formula, so none was compared."], "structure": {"cell": {"a": 7.185, "c": 3.806}, "sites": [["Sc", "3f", 0.4131, 0, 0], ["Mg", "3g", 0.747, 0, 0.5], ["Pd", "1a", 0, 0, 0], ["Pt", "2d", "1/3", "2/3", 0.5]], "relaxed_in": "r²SCAN", "before_relaxation": {"source": "a calculated one from the Open Quantum Materials Database", "space_group": "P-62m", "cell": {"a": 7.267, "c": 3.772}, "sites": [["Sc", "3f", 0.4136, 0, 0], ["Mg", "3g", 0.7457, 0, 0.5], ["Pd", "1a", 0, 0, 0], ["Pt", "2d", "1/3", "2/3", 0.5]]}}, "values": {"formation_energy_eV_per_atom": -0.832, "energy_above_hull_meV_per_atom": 14, "cohesive_energy_eV_per_atom": 4.46, "band_gap_eV": 0.0, "states_at_fermi_level_per_eV_per_atom": 0.91, "unenhanced_sommerfeld_coefficient_mJ_per_K2_per_mol_of_atoms": 2.15, "density_g_per_cm3": 6.87, "volume_Å3_per_atom": 18.91, "magnetic_order": "none", "formation_energy_with_spin_orbit_eV_per_atom": -0.827, "band_gap_with_spin_orbit_eV": 0.0, "states_at_fermi_level_with_spin_orbit_per_eV_per_atom": 0.85, "dimensions_of_bonding": 3, "is_polar": false, "nearest_neighbours_Å": {"Mg–Pd": 2.63, "Mg–Pt": 2.73, "Sc–Pt": 2.88}, "neighbours": {"Sc": "4 Pt at 2.88 Å, 1 Pd at 2.97 Å and 6 Mg (2 at 3.06 and 4 at 3.22 Å)", "Mg": "2 Pd at 2.63 Å, 2 Pt at 2.73 Å, 6 Sc (2 at 3.06 and 4 at 3.22 Å) and 2 Mg at 3.15 Å", "Pd": "6 Mg at 2.63 Å and 3 Sc at 2.97 Å", "Pt": "3 Mg at 2.73 Å and 6 Sc at 2.88 Å"}, "shortest_distances_of_other_pairs_Å": {"Sc–Sc": 3.75, "Pd–Pd": 3.81, "Pt–Pt": 3.81}, "lowest_mixture_of_other_formulas": [{"formula": "ScMgPt", "space_group": "Pnma", "share_of_atoms": 0.5, "formation_energy_eV_per_atom": -0.952, "structure_is_from": "our own calculations"}, {"formula": "ScMg3Pd2", "space_group": "Fd-3m", "share_of_atoms": 0.333, "formation_energy_eV_per_atom": -0.587, "structure_is_by_analogy": true}, {"formula": "Sc2Pt", "space_group": "Pnma", "share_of_atoms": 0.167, "formation_energy_eV_per_atom": -1.047, "structure_is_from": "the Materials Project"}], "energy_above_that_mixture_meV_per_atom": 14}, "notes_on_the_results": {"notes": ["No lower state came from starting with parallel or opposed spins."]}, "run_times": {"relaxation_and_ground_state": ["The learned potential PET-MAD, first guess at the structure, which DFT may not use (9 atoms): 18 s on 4 vCPUs (AMD EPYC).", "r²SCAN single point, 14 runs: from 11 s (9 atoms, 324 k-points, light settings) to 38 s (18 atoms, 5×5×5 k-mesh, spin-polarised, light settings) on 4 vCPUs (AMD EPYC), summing to 4.5 min.", "r²SCAN single point, 5 runs (18 atoms, spin-polarised, light settings): from 10 s (5×5×5 k-mesh) to 29 s (180 k-points) on 16 vCPUs (AMD EPYC), summing to 1.8 min.", "r²SCAN relaxation (9 atoms, 250 k-points, 6 steps): 31 s on 4 vCPUs (AMD EPYC).", "r²SCAN relaxation (9 atoms, 637 k-points, 4 steps): 15 s on 16 vCPUs (AMD EPYC).", "r²SCAN single point with band energies (9 atoms, 360 k-points, bands at 128 k-points): 10 s on 16 vCPUs (AMD EPYC).", "r²SCAN single point with density of states (9 atoms, 128 k-points, 1,024-point k-mesh for the density of states): 19 s on 4 vCPUs (AMD EPYC).", "r²SCAN+SOC single point with density of states (9 atoms, 128 k-points, 1,024-point k-mesh for the density of states): 23 s on 16 vCPUs (AMD EPYC).", "Together these used 64 vCPU-minutes."]}}